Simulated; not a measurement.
{"formula": "Sr2Pb2HoCu3O8", "space_group": "P2_1/c", "property": "magnetic ground state among collinear orders", "method": {"name": "r²SCAN+U (U = 3 eV on Cu)", "program": "our DFT code", "known_error": "It can choose the wrong order, or give one to a crystal that really has none, and on three antiferromagnets of divalent Cu in our tests, r²SCAN with a U made the strongest coupling 1.3 to 1.9 times the measured one. Its competing phases and elements may have used any of our builds. Put on one zero, their energies agreed within 0.13 meV per atom in nine of ten, but about one magnetic run in fifty ended in another state."}, "notes": ["The moments are spins alone, and a site's is that within a sphere whose radius is about 0.4 of its atom's shortest bond.", "A label such as Cu2 counts that element's sites, in the structure's order.", "The values with spin–orbit coupling rest on a further run, with no atom moved and the spins started along c. All the others leave it out. That run, and the one without it on the same k-points, are VASP's in r²SCAN+U, since our DFT code can't add it with our PAW files that hold 4f electrons in the core. VASP's hold them there too.", "Ho is calculated as trivalent, with its 4f electrons held in the core, so their moment and levels are left out. Its PAW file is pslibrary's, regenerated with an added f projector that was set by agreement with VASP.", "VASP's runs for spin–orbit coupling didn't start from the ground state's filling of the orbitals, and with a U they may have ended in others.", "In our tests on ten oxides and oxychlorides of divalent Cu, the gap in r²SCAN with a U missed measured ones by 0.4 eV on average, and was from 1.0 too narrow to 0.4 too wide.", "The ground state's values with spin–orbit coupling are our DFT code's without it, plus the changes that VASP finds in r²SCAN+U, since our DFT code can't add it with our PAW files that hold 4f electrons in the core.", "Where Cu is beyond divalent, the gap and the moments can be false: r²SCAN with a U gave both to LaCuO₃, whose films are paramagnetic metals (Wang et al., arXiv:2504.07369, 2025)."], "caution": "Some of these results are doubtful; see the notes after them.", "structure": {"cell": {"a": 15.731, "b": 5.421, "c": 5.381, "beta": 90.47}, "sites": [["Sr", "4e", 0.219, 0.0009, 0.0063], ["Pb", "4e", 0.3871, 0.0063, 0.4945], ["Ho", "2a", 0, 0, 0], ["Cu", "2b", 0.5, 0, 0], ["Cu", "4e", 0.1039, 0.5005, 0.0026], ["O", "4e", 0.0897, 0.7501, 0.2522], ["O", "4e", 0.0916, 0.25, 0.2522], ["O", "4e", 0.2498, 0.5091, 0.0065], ["O", "4e", 0.3847, 0.0708, 0.0549]], "relaxed_in": "r²SCAN+U (U = 3 eV on Cu)", "starting_structure": "a calculated one from the Open Quantum Materials Database"}, "values": {"magnetic_order_without_4f_moments": "antiferromagnetic", "kind_of_order_is_decided_in_this_method": true, "net_moment_without_4f_moments_μB_per_formula_unit": 0.0, "site_moments_without_4f_moments_μB": {"Cu2": [0.6, -0.6]}, "with_spin_orbit": {"sizes_of_spin_moments_without_4f_moments_μB": {"Cu": {"from": 0.0, "to": 0.64}}}, "without_it_on_the_same_k_points": {"sizes_of_spin_moments_without_4f_moments_μB": {"Cu": {"from": 0.0, "to": 0.64}}}, "list_of_orders": [{"order": "the ground state's order (spins opposed in all of the Cu2–Cu2 pairs at 3.28 Å, all at 3.82 Å and none at 5.42 Å)", "energy_meV_per_magnetic_atom": -178}, {"order": "spins opposed in none of the Cu2–Cu2 pairs at 3.28 Å, all at 3.82 Å and none at 5.42 Å", "energy_meV_per_magnetic_atom": -172}, {"order": "spins opposed in all of the Cu2–Cu2 pairs at 3.28 Å, half at 3.82 Å and none at 5.42 Å", "energy_meV_per_magnetic_atom": -111}, {"order": "spins opposed in none of the Cu2–Cu2 pairs at 3.28 Å, half at 3.82 Å and all at 5.42 Å", "energy_meV_per_magnetic_atom": -108}, {"order": "parallel spins (0.4 μB on Cu)", "energy_meV_per_magnetic_atom": 0}]}, "ground_state": {"method": "r²SCAN+U", "program": "our DFT code", "energy_above_hull_meV_per_atom": 5}, "notes_on_the_results": {"notes": ["By their coarse meshes of k-points, the list's energies can be several meV off.", "Spins are opposed in all of the Cu2–Cu2 pairs at 3.27 Å and in all at 3.82 Å. The spins form alternating (210) layers, 2.2 Å apart. The pairs that O bridges at over 140° are Cu–O–Cu at 3.82 Å (167 to 168°), all opposed.", "This is the lowest state found from 13 collinear starts. The list's distances and energies, per magnetic atom, are from rougher runs with fewer k-points, on the structure relaxed from parallel spins. With the two compared states relaxed and with the full k-points, this state lies 177 meV per magnetic atom below parallel spins. The list leaves out further states, from −91 up. In the list, the state at 0 is a metal. The atoms that count as magnetic here are 2/3 of the Cu.", "The electrons with a U may settle in several states, and this is the lowest that a search found in this cell."]}}